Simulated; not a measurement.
{"formula": "SrPd9Ge3", "space_group": "C2/m", "property": "electric field gradients and quadrupole couplings", "method": {"name": "r²SCAN", "program": "our DFT code", "known_error": "In our tests on 74 crystals, 83 quadrupole couplings of various elements lay typically 10% from the measured ones, and within 25% four times in five, though small ones can be far off."}, "notes": ["The gradients are for atoms at rest. Vzz is the tensor's principal value of largest size. A coupling is the size of eQVzz/h, for the isotope's tabulated quadrupole moment Q (Stone, IAEA, INDC(NDS)-0833, 2021). A site's number counts its element's sites in the structure's order."], "caution": "Some of these results are doubtful; see the notes after them.", "values": {"sites": {"Sr": {"Vzz_1e21_V_per_m2": -1.18, "asymmetry": 0.26, "isotope": "87Sr", "quadrupole_coupling_size_MHz": 8.72, "highest_NQR_line_MHz": 1.44}, "Pd1": {"Vzz_1e21_V_per_m2": 8.01, "asymmetry": 0.53, "isotope": "105Pd", "quadrupole_coupling_size_MHz": 128, "highest_NQR_line_MHz": 36.6}, "Pd2": {"Vzz_1e21_V_per_m2": 3.22, "asymmetry": 0.41, "isotope": "105Pd", "quadrupole_coupling_size_MHz": 51.4, "highest_NQR_line_MHz": 14.9}, "Pd3": {"Vzz_1e21_V_per_m2": 4.75, "asymmetry": 0.57, "isotope": "105Pd", "quadrupole_coupling_size_MHz": 75.8, "highest_NQR_line_MHz": 21.5}, "Ge1": {"Vzz_1e21_V_per_m2": -11.6, "asymmetry": 0.71, "Vzz_axis": "at 38° to its shortest bond (to Pd)", "isotope": "73Ge", "quadrupole_coupling_size_MHz": 54.9, "highest_NQR_line_MHz": 8.76}, "Ge2": {"Vzz_1e21_V_per_m2": 8.56, "asymmetry": 0.66, "Vzz_axis": "at 56° to its shortest bond (to Pd)", "isotope": "73Ge", "quadrupole_coupling_size_MHz": 40.6, "highest_NQR_line_MHz": 6.52}}}, "structure": {"cell": {"a": 5.304, "b": 13.135, "c": 6.481, "beta": 109.15}, "sites": [["Sr", "2a", 0, 0, 0], ["Pd", "2c", 0, 0, 0.5], ["Pd", "8j", 0.0848, 0.3873, 0.2278], ["Pd", "8j", 0.1273, 0.1814, 0.3287], ["Ge", "2d", 0, 0.5, 0.5], ["Ge", "4e", 0.25, 0.25, 0]], "relaxed_in": "r²SCAN", "starting_structure": "a calculated one from the Alexandria database"}, "ground_state": {"method": "r²SCAN", "program": "our DFT code", "energy_above_hull_meV_per_atom": 88, "magnetic_order": "none"}, "notes_on_the_results": {"notes": ["By Löwdin's projections, Ge1's p orbital along the axis of Vzz holds 1.01 electrons, and the two across it 0.88 each on average; Ge2's p orbital along the axis of Vzz holds 0.79 electrons, and the two across it 1.00 each on average. These counts move charge from anions to cations, so they compare only between sites with like neighbours, and to about 0.03 electron. In our tests such counts followed large changes of a gradient, but not always those of about 10%.", "The gradient at Pd1, Pd2 and Pd3 is what is left of large parts that cancel. In our repeats of gradients over 0.3 × 10²¹ V/m² that passed our other checks, our DFT code's and VASP's sizes differed by over a quarter at 3 of 36 sites of Pd and 12 of 55 of Pt.", "At Sr, Pd1, Pd2 and Pd3, a coarser mesh of k-points may change the gradient by up to a quarter, or by 0.04 × 10²¹ V/m² where it is small."]}, "run_times": {"this_property": ["Our DFT code, r²SCAN single point with electric field gradients, 2 runs (13 atoms): 37 s (450 k-points) and 42 s (960 k-points) on 16 vCPUs (Intel Xeon).", "Our DFT code, r²SCAN single point (13 atoms, 450 k-points): 37 s on 16 vCPUs (Intel Xeon).", "Together these used 31 vCPU-minutes."]}}